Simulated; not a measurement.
{"what": "The passage of one Au atom through monolayer h-BN with a Stone–Wales defect.", "series": ["Metals through monolayer h-BN with a Stone–Wales defect (the metal changes)", "Au through openings in monolayer h-BN (the opening changes)", "Au through sheets with a Stone–Wales defect (the sheet changes)"], "method": "Plane-wave PAW DFT in our DFT code, with a smooth cutoff about 510 eV, Gaussian smearing of 0.01 eV, a dipole correction and a search for lower electronic states at each minimum and top. Structures, and every value that names no other method, are from r²SCAN+rVV10 on Γ alone, at its own lattice constant. The values of HSE06+rVV10, rev-vdW-DF2, RPBE are single points at those structures, and not their own minima or saddles. HSE06's rVV10 has our DFT code's own fitted damping. RPBE has no dispersion. The periodic cell is neutral, with one guest, and the sheet free-standing, with no substrate, metal film or field. Energies are static, with no zero-point or thermal terms, and with collinear spin and no spin–orbit coupling.", "search": "The learned potential PET-MAD-S 1.6 proposed the structures: it dropped the atom on up to ten spots of each face (or of one, where they're alike) and put it at 16 random places in the sheet, all within 2.5 Å of the defect's middle, and relaxed 14 ways through, of which 1 had its minima relaxed in DFT. The minima and tops given here were then relaxed in r²SCAN+rVV10, with every atom free and the cell fixed, the tops by a climbing elastic band. The atom was also dropped into the widest channel in r²SCAN+rVV10 itself. The path is the lowest over all those hops, which may be joined through copies by symmetry. Hops that looked far lower than the highest weren't climbed. No path was tried on which the atom stays behind in place of one of the sheet's, so a lower route may exist.", "lab_check": "The barriers are unchecked, as we found no measured one for a metal's passage through a known opening. Against related measurements, mostly on supported sheets or bulk crystals, r²SCAN+rVV10 missed two of our marks. Taking a top under the free atom's energy plus 0.3 eV as passable, it gave 4 of 5 reported outcomes (3 of them inferred with DFT's help), but not the only one that was blocked, Au at bilayer silica. For K on graphene it gave a binding 46% (0.46 eV) stronger, and a height just over 7% lower, than those on graphite, against marks of 25% and 7%. It met our marks on 6 bond lengths in graphene's holes (1.2% off on average; 4 are EXAFS fits of N-doped carbon powders) and on adatoms' sites and magnetism (5 of 6 right, but not Co's site).", "known_errors": "The search can miss a lower path or minimum. A second one, with other random starts and twice the effort, moved 5 of 58 random cases' barriers by over 0.1 eV: one down by 0.4 eV (53%), and four up by 8 to 14%. Another learned potential led DFT to a barrier over 0.1 eV lower in 2 of 27 (by 4 to 5%), and to such a deeper minimum in 1 of 28 (by 7% of its binding). Cells about twice as large moved 10 barriers by 0.05 eV on average (1.5% of their mean, but 45% of the smallest), and their binding energies by up to 7%, though the cases that depend most on the k-mesh weren't among them. In 4 cases VASP, on the same structures, differed by up to 0.02 eV in the barrier (at most 8%) and up to 0.13 eV in the binding energy (29% of that one).", "definitions": "A minimum counts if the guest has pulled none of the sheet's atoms from its place and lies within 3.3 Å of the defect's axis, or else only where no other was found. A landing is the lowest such one that an atom dropped from that side relaxed into, which can lie within the sheet, or at which the proposed paths stopped at over 0.5 Å from the middle on that side, if the way from there has the same top. A barrier is the path's top over that landing, so it leaves out the energy to get away again afterwards. The binding energy is the free atom's and the empty sheet's, less that of the deepest minimum that counts, which needn't lie on the path. A height is over the sheet's middle plane, as that lies about the atom. The solid metal is fcc Au.", "empty_sheet": {"cell": "B36N36", "unstrained_lattice_constant_A": 2.499, "faces_are_alike": false, "widest_straight_channel_radius_to_the_nuclei_A": 1.52, "buckling_A": 1.64, "cell_moment_muB": {"r²SCAN+rVV10": 0.0, "HSE06+rVV10": 0.0, "rev-vdW-DF2": 0.0, "RPBE": 0.0}, "highest_filled_and_lowest_empty_level_from_the_upper_vacuum_eV": {"r²SCAN+rVV10": [-5.66, -1.74], "HSE06+rVV10": [-6.22, -1.52]}, "about": "This is the lowest form that was found from starts near the plain cut. One whose atoms have hopped to other sites could be lower.", "largest_move_as_the_opening_relaxed_A": 0.89}, "free_atom_moment_muB": {"r²SCAN+rVV10": 1.0, "HSE06+rVV10": 1.0, "rev-vdW-DF2": 1.0, "RPBE": 1.0}, "outcome": "In the atom's deepest minimum the rotated bond has turned back, so the defect is gone, which gains the sheet alone 7.2 eV in r²SCAN+rVV10. The lowest path that was found goes by way of that healed sheet, so its top is no barrier for passing through the defect, and neither that nor a binding energy is given.", "landing_from_above": {"height_A": 2.35, "nearest_neighbours_A": {"B": [2.18, 2.2]}, "guest_hirshfeld_moment_muB": 0.55, "guest_bader_charge_e": -0.32, "largest_move_of_a_sheet_atom_A": 1.61, "cell_moment_muB": {"r²SCAN+rVV10": 1.0, "HSE06+rVV10": 1.0, "rev-vdW-DF2": 1.0, "RPBE": 1.0}, "highest_filled_and_lowest_empty_level_from_the_upper_vacuum_eV": {"r²SCAN+rVV10": [-4.86, -3.57], "HSE06+rVV10": [-4.97, -3.33]}}, "landing_from_below": {"height_A": -2.35, "nearest_neighbours_A": {"B": [2.18, 2.2]}, "guest_hirshfeld_moment_muB": 0.55, "guest_bader_charge_e": -0.32, "largest_move_of_a_sheet_atom_A": 0.44, "cell_moment_muB": {"r²SCAN+rVV10": 1.0, "HSE06+rVV10": 1.0, "rev-vdW-DF2": 1.0, "RPBE": 1.0}, "highest_filled_and_lowest_empty_level_from_the_upper_vacuum_eV": {"r²SCAN+rVV10": [-4.71, -3.41], "HSE06+rVV10": [-4.87, -3.22]}}, "deepest_minimum": {"height_A": 2.42, "nearest_neighbours_A": {"N": [2.39]}, "guest_hirshfeld_moment_muB": 0.81, "guest_bader_charge_e": -0.11, "sheet_bonds_opened": ["B–B from 1.69 to 2.53 Å", "N–N from 1.45 to 2.50 Å"], "sheet_bonds_made": ["B–N from 2.47 to 1.44 Å", "B–N from 2.64 to 1.46 Å"], "largest_move_of_a_sheet_atom_A": 1.04, "cell_moment_muB": {"r²SCAN+rVV10": 1.0, "HSE06+rVV10": 1.0, "rev-vdW-DF2": 1.0, "RPBE": 1.0}, "highest_filled_and_lowest_empty_level_from_the_upper_vacuum_eV": {"r²SCAN+rVV10": [-5.37, -3.95], "HSE06+rVV10": [-5.37, -3.53]}}, "top_of_the_path": {"nearest_neighbours_A": {"N": [2.37]}, "guest_hirshfeld_moment_muB": 0.8, "guest_bader_charge_e": -0.13, "sheet_bonds_opened": ["N–N from 1.45 to 2.13 Å"], "largest_move_of_a_sheet_atom_A": 0.6, "cell_moment_muB": {"r²SCAN+rVV10": 1.0, "HSE06+rVV10": 1.0, "rev-vdW-DF2": 1.0, "RPBE": 1.0}, "highest_filled_and_lowest_empty_level_from_the_upper_vacuum_eV": {"r²SCAN+rVV10": [-4.89, -3.49], "HSE06+rVV10": [-4.94, -3.13]}, "energy_of_bending_the_sheet_alone_eV": 1.51}, "path": {"about": "From above to below, in r²SCAN+rVV10. Energies count from the landing from above, and the images' include the smearing's entropy.", "steps": [{"minimum_eV": 0.0, "height_A": 2.35, "nearest_neighbours_A": {"B": [2.18, 2.2]}}, {"hop": "climbed", "top_eV": 0.53, "images_height_A": [2.35, 2.34, 2.32, 2.3, 2.34, 2.43, 2.43, 2.37, 2.42], "images_eV": [0.0, 0.06, 0.53, -0.61, -4.83, -5.9, -6.18, -6.17, -6.23], "images_cell_moment_muB": [1.0, 1.0, 1.0, 1.0, 1.0, 1.0, 1.0, 1.0, 1.0]}, {"minimum_eV": -6.23, "height_A": 2.42, "nearest_neighbours_A": {"N": [2.39]}}, {"hop": "climbed", "top_eV": 1.94, "images_height_A": [2.42, 2.51, 1.85, 1.13, -0.16, -1.97, -2.33, -2.43, -2.42], "images_eV": [-6.23, -5.56, 1.31, 1.82, 1.94, 0.03, -5.77, -6.23, -6.23], "images_cell_moment_muB": [1.0, 1.0, 1.0, 1.0, 1.0, 1.0, 1.0, 1.0, 1.0]}, {"minimum_eV": -6.23, "height_A": -2.42, "nearest_neighbours_A": {"N": [2.4]}}, {"hop": "not climbed, as it looked far lower than the highest"}, {"minimum_eV": -6.23, "height_A": -2.42, "nearest_neighbours_A": {"N": [2.39]}}, {"hop": "climbed", "images_height_A": [-2.42, -2.52, -2.42, -2.4, -2.4, -2.43, -2.41, -2.43, -2.43], "images_eV": [-6.23, -6.13, -6.23, -6.1, -5.32, 2.29, 0.96, 0.91, 0.92], "images_cell_moment_muB": [1.0, 1.0, 1.0, 1.0, 1.0, 1.0, 1.0, 1.0, 1.0], "its_dips_relaxed": [{"minimum_eV": -6.23, "height_A": -2.42, "nearest_neighbours_A": {"N": [2.39]}}]}, {"minimum_eV": 0.92, "height_A": -2.43, "nearest_neighbours_A": {"B": [2.39]}}, {"hop": "climbed", "top_eV": 0.99, "images_height_A": [-2.43, -2.4, -2.51, -2.52, -2.52, -2.42, -2.35], "images_eV": [0.92, 0.91, 0.99, 0.85, 0.74, 0.19, 0.0], "images_cell_moment_muB": [1.0, 1.0, 1.0, 1.0, 1.0, 1.0, 1.0]}, {"minimum_eV": 0.0, "height_A": -2.35, "nearest_neighbours_A": {"B": [2.18, 2.2]}}], "crosses_this_far_from_the_axis_A": 1.9}, "structures": {"about": "Cartesian positions in Å, from r²SCAN+rVV10, of the guest and of 24 of the sheet's atoms about its way.", "cell": [[14.996, 0.0, 0.0], [-7.498, 12.987, 0.0], [0.0, 0.0, 14.0]], "empty": ["B -0.38 -0.44 -0.41", "N 0.29 0.62 0.12", "B -1.72 2.45 0.18", "N -0.36 1.90 0.38", "B -3.06 4.65 0.12", "N -1.79 3.93 0.28", "B 0.43 -1.92 -0.59", "B 1.76 0.66 0.34", "N 2.94 -0.26 0.14", "B 0.75 2.72 0.72", "N 1.98 1.99 0.79", "B -0.60 4.75 0.47", "N 0.67 4.13 0.76", "N -0.64 6.19 0.33", "B 3.22 2.64 0.67", "B 1.93 4.80 0.64", "N 3.19 4.07 0.66", "N -4.33 -0.40 -0.32", "B -3.01 0.27 -0.32", "N -1.82 -0.55 -0.58", "B -4.26 2.45 -0.03", "N -2.97 1.72 -0.06", "N -4.29 3.91 0.02", "B -1.95 -1.98 -0.74"], "landing_from_above": ["Au 0.58 -0.77 2.72", "B -0.42 -0.33 0.84", "N 0.28 0.61 0.10", "B -1.73 2.44 -0.07", "N -0.37 1.86 -0.26", "B -3.06 4.65 -0.09", "N -1.79 3.91 -0.22", "B 0.50 -1.96 0.88", "B 1.76 0.64 -0.15", "N 2.95 -0.26 0.03", "B 0.73 2.68 -0.62", "N 1.96 1.95 -0.66", "B -0.61 4.73 -0.44", "N 0.66 4.09 -0.71", "N -0.64 6.17 -0.34", "B 3.21 2.61 -0.59", "B 1.92 4.78 -0.66", "N 3.18 4.04 -0.66", "N -4.34 -0.40 0.36", "B -3.04 0.28 0.45", "N -1.87 -0.53 0.78", "B -4.27 2.46 0.10", "N -2.99 1.73 0.19", "N -4.30 3.91 0.01", "B -1.96 -1.97 0.70"], "landing_from_below": ["Au 0.60 -0.76 -2.71", "B -0.42 -0.33 -0.83", "N 0.28 0.60 -0.08", "B -1.73 2.44 0.08", "N -0.37 1.86 0.28", "B -3.06 4.65 0.10", "N -1.79 3.91 0.23", "B 0.50 -1.96 -0.87", "B 1.76 0.64 0.17", "N 2.95 -0.27 -0.02", "B 0.73 2.69 0.63", "N 1.96 1.95 0.67", "B -0.61 4.73 0.44", "N 0.66 4.09 0.72", "N -0.64 6.17 0.34", "B 3.21 2.61 0.60", "B 1.92 4.78 0.66", "N 3.18 4.05 0.66", "N -4.34 -0.40 -0.36", "B -3.04 0.28 -0.45", "N -1.86 -0.53 -0.78", "B -4.27 2.46 -0.10", "N -2.99 1.72 -0.18", "N -4.30 3.91 0.00", "B -1.96 -1.97 -0.71"], "deepest_minimum": ["Au 0.62 -0.36 2.46", "B -0.64 0.37 0.04", "N 0.62 -0.36 0.07", "B -1.88 2.53 0.00", "N -0.63 1.81 0.01", "B -3.13 4.69 -0.01", "N -1.88 3.97 0.00", "B 0.62 -1.82 0.04", "B 1.89 0.37 0.04", "N 3.13 -0.36 0.01", "B 0.62 2.53 0.01", "N 1.88 1.81 0.01", "B -0.63 4.69 0.00", "N 0.62 3.97 0.00", "N -0.62 6.13 -0.01", "B 3.13 2.53 0.00", "B 1.88 4.69 0.00", "N 3.12 3.97 0.00", "N -4.38 -0.36 -0.01", "B -3.13 0.36 0.00", "N -1.88 -0.36 0.00", "B -4.38 2.53 0.00", "N -3.13 1.80 0.00", "N -4.37 3.97 0.00", "B -1.88 -1.80 0.01"], "top_of_the_path": ["Au -1.53 3.85 -2.13", "B -0.46 -0.35 -0.42", "N 0.48 0.10 0.35", "B -1.78 2.47 0.34", "N -0.55 1.92 0.77", "B -3.10 4.69 0.09", "N -1.84 3.97 0.22", "B 0.51 -1.90 -0.48", "B 1.86 0.53 0.40", "N 3.05 -0.30 0.18", "B 0.65 2.63 0.69", "N 1.93 1.92 0.65", "B -0.59 4.74 0.32", "N 0.66 4.07 0.53", "N -0.63 6.18 0.21", "B 3.17 2.60 0.47", "B 1.90 4.75 0.38", "N 3.16 4.03 0.40", "N -4.34 -0.38 -0.27", "B -3.06 0.33 -0.25", "N -1.86 -0.48 -0.57", "B -4.30 2.48 0.03", "N -3.03 1.75 0.05", "N -4.33 3.94 0.06", "B -1.95 -1.92 -0.60"]}, "run_times": ["relaxation with r²SCAN+rVV10 in our DFT code (2 atoms): 4 s on 8 vCPUs (AMD EPYC).", "starting structures, relaxed by the learned potential PET-MAD-S 1.6 (72 atoms): 128 s on 4 vCPUs (AMD EPYC).", "r²SCAN+rVV10 relaxations in our DFT code, with searches for lower electronic states, 16 runs (72 to 73 atoms): 30 to 151 s each on 16 vCPUs (AMD EPYC).", "a search for resting places and paths, by the learned potential PET-MAD-S 1.6 (73 atoms): 2,768 s on 8 vCPUs (AMD EPYC).", "r²SCAN+rVV10 climbing elastic band in our DFT code, with a search for lower electronic states at its top, 4 runs (73 atoms): 671 to 908 s each on 16 vCPUs (AMD EPYC).", "single points in our DFT code, with searches for lower electronic states, by r²SCAN+rVV10, rev-vdW-DF2, RPBE, 6 runs (1 to 73 atoms): 46 to 185 s each on 16 vCPUs (AMD EPYC, Intel Xeon).", "HSE06+rVV10 single point in our DFT code, started from r²SCAN+rVV10's, with searches for lower electronic states, 6 runs (1 to 73 atoms): 17 to 26 s each on one H200.", "single points in our DFT code, with searches for lower electronic states, by r²SCAN+rVV10 (72 atoms): 51 s on 16 vCPUs (AMD EPYC).", "r²SCAN+rVV10 relaxation of the solid metal in our DFT code (1 atoms): 14 s on 8 vCPUs (AMD EPYC)."]}